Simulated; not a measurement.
{"formula": "Sr4Pd4Si", "space_group": "P4_2/n", "property": "relaxed structure and formation energy", "method": {"name": "r²SCAN", "program": "dft", "known_error": "On alloys and other crystals with few anions or none in our tests, it missed measured formation enthalpies by 0.05 eV per atom and volumes by 1.5% on average. Its competing phases and elements may have used any of our builds. Put on one zero, their energies agreed within 0.13 meV per atom in nine of ten, but about one magnetic run in fifty ended in another state."}, "notes": ["A learned potential took the relaxation's first steps, and DFT finished it. No distortion of lower symmetry was looked for, except any that an order of spins or orbitals brings, so the crystal may be unstable against one.", "The hull is built from a list of measured and predicted phases of these elements, in the same method. Most of those were relaxed by a learned potential and then loosely by DFT, which in a few left the potential's cell as it was.", "In our tests the cohesive energies of 22 transition metals missed by 0.4 eV per atom on average, and a compound carries its elements' errors in proportion.", "The states at the Fermi level are averaged over about 0.1 eV.", "The formation energy is relative to fcc Sr (ferromagnetic in r²SCAN, unlike the real metal; the moments lower that metal by about 8 meV per Sr atom), fcc Pd (ferromagnetic in r²SCAN, unlike the real metal; the moments lower that metal by about 10 meV per Pd atom) and diamond Si.", "Our list of phases has no other structure of this formula, so none was compared."], "values": {"formation_energy_eV_per_atom": -0.611, "energy_above_hull_meV_per_atom": 73, "cohesive_energy_eV_per_atom": 3.75, "band_gap_eV": 0.0, "states_at_fermi_level_per_eV_per_atom": 0.45, "unenhanced_sommerfeld_coefficient_mJ_per_K2_per_mol_of_atoms": 1.07, "density_g_per_cm3": 5.56, "volume_Å3_per_atom": 26.71, "magnetic_order": "none", "dimensions_of_bonding": 3, "is_polar": false, "nearest_neighbours_Å": {"Pd–Si": 2.33, "Sr–Pd": 3.11}, "neighbours": {"Sr": "7 Pd at 3.11 to 3.98 Å, 1 Si at 3.37 Å and 4 Sr (1 at 3.62, 2 at 4.00 and 1 at 4.03 Å)", "Pd": "1 Si at 2.33 Å, 1 Pd at 2.77 Å (Si–Pd–Pd 138°) and 6 Sr at 3.11 to 3.57 Å [2 more Pd at 3.54 Å]", "Si": "4 Pd at 2.33 Å and 4 Sr at 3.37 Å"}, "lowest_mixture_of_other_formulas": [{"formula": "Sr2Pd2Si", "space_group": "Fdd2", "share_of_atoms": 0.556, "formation_energy_eV_per_atom": -0.747, "structure_is_by_analogy": true}, {"formula": "SrPd", "space_group": "Cmcm", "share_of_atoms": 0.444, "formation_energy_eV_per_atom": -0.606, "structure_is_from": "the Materials Project"}], "energy_above_that_mixture_meV_per_atom": 73}, "structure": {"origin_choice": 2, "cell": {"a": 8.87, "c": 6.111}, "sites": [["Sr", "8g", 0.0314, 0.6872, 0.1093], ["Pd", "8g", 0.0369, 0.366, 0.3972], ["Si", "2a", 0.25, 0.25, 0.25]], "relaxed_in": "r²SCAN", "before_relaxation": {"source": "a calculated one from the Alexandria database", "space_group": "P4_2/n", "origin_choice": 2, "cell": {"a": 8.909, "c": 6.17}, "sites": [["Sr", "8g", 0.0321, 0.6872, 0.1101], ["Pd", "8g", 0.0356, 0.365, 0.3968], ["Si", "2a", 0.25, 0.25, 0.25]]}}, "notes_on_the_results": {"notes": ["No lower state came from starting with parallel spins."]}, "run_times": {"relaxation_and_ground_state": ["The learned potential PET-MAD, first guess at the structure, which DFT may not use (18 atoms): 11 s on 4 vCPUs (AMD EPYC).", "r²SCAN single point, 2 runs (18 atoms): 18 s (72 k-points, light settings) and 37 s (24 k-points, spin-polarised) on 4 vCPUs (Intel Xeon).", "r²SCAN single point, 3 runs (18 atoms): from 16 s to 27 s (both of those: 72 k-points, spin-polarised, light settings) on 16 vCPUs (Intel Xeon), summing to 62 s.", "r²SCAN relaxation (18 atoms, 72 k-points, 4 steps): 8 s on 16 vCPUs (AMD EPYC).", "r²SCAN single point with band energies (18 atoms, 128 k-points, bands at 71 k-points): 31 s on 16 vCPUs (Intel Xeon).", "Together these used 31 vCPU-minutes."]}}